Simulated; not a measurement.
{"material": "amorphous SiO₂/largely crystalline HfO₂ with an oxide layer of Sm, at 10.9×10¹⁴ cations/cm²", "family": "thinner and thicker dipole layers between amorphous silica and largely crystalline hafnia", "design": {"dopant": "Sm", "codopant": null, "share": 50, "cations": 12}, "added_cations_1e14_per_cm2": {"Sm": 10.88}, "method": "Learned potentials made this structure. NEP89 quenched the two films, and PET-MAD relaxed them, and then, with every mass set to 25 u, melted the middle of the stack at 5000 K, held it at 3200 K for 4.5 ps, cooled it to 1400 K in 9 ps and then to 100 K, and relaxed it. r²SCAN in our DFT code at 500 eV (PAW, Γ point, dipole correction) then relaxed it for up to 12 steps, towards 0.12 eV/Å. Atoms tagged 0 stayed where the potentials put them, and those tagged 2 moved as one body. The undoped stacks' and crystalline oxides' values were calculated beforehand in our DFT code, with the same PAW files. A threshold shift is the vacuum step of a blank, which is the same stack with a layer of HfO₂, less this stack's. The learned potential is poor for open 4f shells, so it melted Y in place of Sm, and only the DFT relaxation tells the two apart. There Sm is trivalent, with its 4f electrons held in the core, so their levels are left out of the gap. The blank's layer has as many cations as this one. What HSE06 adds to the blank is taken from a blank with eight. No cell was tested for whether bonds still join the silica to the hafnia.", "check_against_measurements": "At this dose the method failed its check. With La, Al and Y, mean shifts from the blank were 0.37 V off, where predicting no shift gives 0.29, though the three came out in the measured order. From the stack with no layer, which wasn't the check's zero, they were 0.20 V off. The measured values were interpolated or scaled from other doses, and the other elements and quantities are unchecked at this one. No measured shift was compared for Sm.", "limits": "There is no silicon channel, gate metal or fixed charge, and the layer was put at the interface by hand. The potentials have no explicit long-range electrostatics. PET-MAD's energies favour large dipoles more than r²SCAN's do, so it probably exaggerates differences between layers. The slab's free faces can set its gap. The melt's height is fixed by an assumed volume for each oxide, which the added thickness mostly repeats.", "note": "This is one small glass. Its step scatters from glass to glass by 0.6 to 1.2 V, depending on the layer, so only the mean of many is a prediction. A state's shares are as our DFT code divides it among the atoms, and another division would give other shares.", "caution": "Some of these results are doubtful; see the notes after them.", "zero_of_the_shifts": "The blank only adds HfO₂ to HfO₂, which should shift nothing, yet its vacuum step lies 0.41 ± 0.05 V from that of the stack with no layer, for an unknown cause. So the zero of these shifts is unsure by about that much, and those from the blank were mostly more negative than the measured ones.", "threshold_shift_of_all_cells_V": {"mean": -0.687, "standard_error": 0.083, "cells": 125, "mean_from_the_stack_with_no_layer": -0.275}, "r2SCAN": {"vacuum_step_hafnia_less_silica_eV": 0.926, "slab_gap_eV": 2.892, "highest_filled_state_shares": {"O": 0.96, "Si": 0.0, "Hf": 0.04, "Sm": 0.0}, "lowest_empty_state_shares": {"O": 0.63, "Si": 0.05, "Hf": 0.04, "Sm": 0.28}, "threshold_shift_V": -2.72, "largest_force_left_eV_per_angstrom": 0.747, "dopants": {"Sm": {"effective_coordination_number": 5.39, "oxygen_bond_angstrom": 2.332, "share_of_its_oxygens_on_Si": 0.32, "share_of_its_oxygens_on_Hf": 0.6}}, "Si_O_Si_bridges": 43, "oxygens_on_one_Si": 10, "O_O_bonds": 0}, "structure_from_the_learned_potentials": {"cell_angstrom": [10.5, 10.5, 31.0], "elements": "O O O O O O O O O O Si O O Si O Si O Si Si Si O O Si O Si Si O O O O O O O O O Si Si Si Si O O O O Si Si Si Si O O O O O O Si O Si Si Si O Si Si O O O Si O O O O O O O O O Hf O O Hf O O O O Hf Hf O Hf Hf O O O O O O O Hf Hf Hf O O O Hf O O O O Hf O O O O O Hf Hf O O O O Hf O O O Hf Hf O O Hf Hf O O O Hf O Hf O O Hf Hf O Hf O Hf O O O O O Sm Sm O O Sm O O O Sm O Sm Sm O Sm O Sm O O Sm Sm O Sm O O O Sm O O", "tags": "111111010110011001101100110001111110100000001100101011010100010101000000212212122222111121121111122112211112221212222211212122112222211111212211111111111111111111111111111111", "positions_angstrom": [[3.939, 4.676, 12.729], [5.208, 7.921, 14.192], [9.331, 9.816, 10.846], [1.047, 0.584, 10.299], [9.634, 5.552, 11.289], [7.266, 6.302, 12.938], [4.453, 9.65, 6.89], [2.827, 8.609, 14.773], [8.537, 1.467, 6.442], [8.013, 7.202, 10.394], [3.116, 5.753, 11.867], [7.376, 3.233, 5.129], [0.946, 4.693, 7.131], [4.331, 3.286, 13.467], [5.737, 0.196, 10.809], [6.876, 3.673, 9.052], [5.668, 2.308, 6.654], [5.27, 0.538, 12.333], [1.283, 2.202, 10.473], [7.638, 4.477, 6.17], [7.521, 4.656, 10.139], [6.977, 2.115, 9.537], [7.037, 1.801, 5.914], [3.736, 7.984, 8.949], [9.051, 9.54, 12.398], [10.308, 10.255, 9.66], [4.227, 7.091, 6.543], [0.634, 2.072, 6.722], [2.06, 8.692, 7.024], [3.985, 4.959, 16.829], [7.953, 2.216, 14.819], [3.77, 5.844, 10.382], [6.335, 0.401, 13.563], [10.49, 3.061, 11.107], [1.591, 5.209, 11.836], [10.15, 5.696, 7.154], [7.072, 7.375, 11.721], [1.544, 3.213, 7.46], [5.978, 0.838, 9.301], [6.539, 0.26, 5.537], [0.088, 8.867, 8.856], [5.784, 6.479, 8.519], [7.687, 3.846, 7.668], [4.573, 2.698, 7.78], [3.849, 8.406, 13.481], [4.754, 6.958, 9.715], [0.469, 8.68, 7.274], [9.09, 5.178, 6.029], [5.596, 7.534, 11.011], [5.279, 3.87, 8.694], [4.074, 9.966, 12.866], [10.352, 9.984, 6.498], [2.23, 2.262, 11.753], [7.782, 0.735, 14.285], [9.738, 0.863, 8.629], [0.139, 4.497, 11.911], [5.798, 6.813, 6.912], [8.696, 5.801, 10.021], [4.536, 1.378, 8.735], [9.944, 0.983, 7.028], [3.575, 8.362, 7.36], [7.565, 8.779, 12.452], [6.461, 5.6, 6.083], [8.902, 0.536, 13.08], [6.073, 9.755, 6.753], [5.617, 3.748, 14.366], [9.519, 5.755, 8.647], [6.605, 8.215, 6.601], [3.15, 3.108, 7.119], [6.627, 10.364, 8.169], [1.504, 2.949, 9.047], [10.481, 7.232, 6.757], [4.692, 1.464, 24.054], [1.062, 6.689, 19.224], [1.19, 8.185, 25.444], [1.187, 9.439, 23.86], [4.8, 0.988, 20.36], [6.438, 5.601, 24.343], [6.469, 0.433, 22.228], [1.192, 6.714, 24.056], [6.438, 4.226, 25.814], [8.186, 9.441, 23.861], [9.939, 5.603, 24.343], [4.691, 2.934, 25.445], [4.1, 7.85, 18.092], [1.185, 5.76, 21.272], [9.93, 2.428, 20.192], [5.056, 3.55, 21.033], [8.189, 6.717, 24.053], [4.279, 7.738, 21.135], [0.856, 3.968, 20.195], [1.192, 4.188, 23.864], [0.55, 8.992, 17.452], [6.4, 9.087, 20.614], [4.799, 5.599, 21.257], [1.217, 9.801, 21.672], [2.877, 7.714, 19.639], [2.941, 1.786, 25.871], [2.939, 4.227, 25.822], [8.875, 6.151, 18.747], [8.065, 5.772, 20.874], [9.935, 1.788, 25.871], [2.941, 7.038, 25.871], [6.594, 5.75, 22.23], [6.275, 5.996, 19.78], [9.92, 8.047, 18.955], [9.438, 7.186, 15.765], [6.439, 9.478, 25.819], [8.19, 1.469, 24.045], [4.69, 6.716, 24.052], [2.99, 0.305, 22.25], [9.937, 0.352, 24.344], [6.537, 2.232, 20.592], [6.438, 7.035, 25.87], [9.939, 7.037, 25.869], [4.695, 9.44, 23.859], [4.686, 4.189, 23.862], [2.939, 0.352, 24.343], [2.768, 9.725, 19.966], [9.866, 5.631, 22.02], [1.188, 1.464, 24.06], [4.764, 9.737, 21.58], [4.691, 8.185, 25.443], [1.052, 1.351, 20.73], [2.94, 9.478, 25.812], [8.189, 2.936, 25.44], [4.542, 0.98, 18.224], [2.909, 5.295, 22.217], [8.189, 4.193, 23.858], [6.444, 1.784, 25.868], [8.188, 8.186, 25.445], [9.938, 4.229, 25.815], [6.442, 0.349, 24.343], [8.206, 0.907, 20.262], [0.036, 9.598, 19.985], [9.324, 5.565, 16.883], [8.139, 9.71, 21.552], [8.192, 3.61, 20.593], [1.189, 2.937, 25.448], [3.299, 5.629, 19.768], [2.94, 5.599, 24.348], [9.934, 9.479, 25.816], [9.893, 0.007, 22.283], [1.54, 7.801, 21.45], [8.007, 10.11, 15.45], [8.668, 7.824, 20.796], [3.038, 2.377, 21.082], [2.21, 4.441, 18.221], [1.23, 0.51, 14.842], [6.359, 2.324, 18.578], [4.291, 7.016, 16.171], [6.378, 7.147, 16.535], [5.947, 10.118, 17.974], [2.953, 2.367, 18.857], [7.923, 0.497, 17.813], [8.324, 8.961, 18.185], [5.757, 3.73, 16.64], [1.302, 0.328, 18.541], [4.854, 1.804, 16.403], [3.414, 0.56, 15.215], [3.072, 2.641, 14.299], [6.378, 7.956, 18.664], [0.52, 4.676, 16.888], [10.15, 4.072, 13.408], [7.461, 7.92, 14.865], [0.55, 8.91, 15.254], [10.015, 8.691, 13.33], [1.005, 2.186, 13.546], [4.841, 2.099, 12.434], [3.044, 0.074, 17.226], [9.971, 1.745, 18.38], [7.8, 4.215, 13.884], [3.178, 7.261, 12.529], [7.807, 4.642, 15.972]]}, "structure_after_r2SCAN": {"cell_angstrom": [10.5, 10.5, 31.0], "elements": "O O O O O O O O O O Si O O Si O Si O Si Si Si O O Si O Si Si O O O O O O O O O Si Si Si Si O O O O Si Si Si Si O O O O O O Si O Si Si Si O Si Si O O O Si O O O O O O O O O Hf O O Hf O O O O Hf Hf O Hf Hf O O O O O O O Hf Hf Hf O O O Hf O O O O Hf O O O O O Hf Hf O O O O Hf O O O Hf Hf O O Hf Hf O O O Hf O Hf O O Hf Hf O Hf O Hf O O O O O Sm Sm O O Sm O O O Sm O Sm Sm O Sm O Sm O O Sm Sm O Sm O O O Sm O O", "tags": "111111010110011001101100110001111110100000001100101011010100010101000000212212122222111121121111122112211112221212222211212122112222211111212211111111111111111111111111111111", "positions_angstrom": [[3.703, 4.614, 12.604], [5.24, 7.896, 13.802], [9.226, 9.859, 10.76], [1.006, 0.612, 10.336], [9.532, 5.562, 11.334], [7.243, 6.304, 12.738], [4.453, 9.65, 6.89], [2.87, 8.528, 14.404], [8.537, 1.467, 6.442], [7.956, 7.234, 10.288], [3.006, 5.674, 11.626], [7.376, 3.233, 5.129], [0.946, 4.693, 7.131], [4.296, 3.228, 13.211], [5.792, 0.111, 10.729], [6.876, 3.673, 9.052], [5.668, 2.308, 6.654], [5.081, 0.515, 12.122], [1.033, 2.266, 10.485], [7.638, 4.477, 6.17], [7.49, 4.672, 10.14], [6.969, 2.122, 9.553], [7.037, 1.801, 5.914], [3.736, 7.984, 8.949], [8.796, 9.71, 12.291], [10.296, 10.263, 9.664], [4.227, 7.091, 6.543], [0.634, 2.072, 6.722], [2.06, 8.692, 7.024], [4.134, 4.646, 16.424], [7.72, 2.172, 14.861], [3.787, 5.71, 10.208], [5.931, 0.511, 13.526], [10.145, 3.185, 10.658], [1.479, 5.24, 11.434], [10.15, 5.696, 7.154], [6.991, 7.421, 11.6], [1.544, 3.213, 7.46], [5.978, 0.838, 9.301], [6.539, 0.26, 5.537], [0.088, 8.867, 8.856], [5.784, 6.479, 8.519], [7.687, 3.846, 7.668], [4.573, 2.698, 7.78], [3.865, 8.32, 13.113], [4.716, 6.912, 9.665], [0.469, 8.68, 7.274], [9.09, 5.178, 6.029], [5.506, 7.528, 10.94], [5.279, 3.87, 8.694], [3.938, 9.865, 12.455], [10.352, 9.984, 6.498], [1.683, 2.568, 11.927], [7.447, 0.763, 14.178], [9.738, 0.863, 8.629], [0.113, 4.398, 11.699], [5.798, 6.813, 6.912], [8.676, 5.83, 10.014], [4.536, 1.378, 8.735], [9.944, 0.983, 7.028], [3.575, 8.362, 7.36], [7.393, 8.835, 12.309], [6.461, 5.6, 6.083], [8.413, 0.712, 12.831], [6.073, 9.755, 6.753], [5.688, 3.684, 13.878], [9.519, 5.755, 8.647], [6.605, 8.215, 6.601], [3.15, 3.108, 7.119], [6.627, 10.364, 8.169], [1.504, 2.949, 9.047], [10.481, 7.232, 6.757], [4.89, 1.33, 23.562], [1.205, 6.288, 18.771], [1.388, 8.052, 24.952], [1.385, 9.306, 23.368], [4.978, 0.786, 20.011], [6.637, 5.467, 23.851], [6.717, 0.299, 21.761], [1.39, 6.58, 23.564], [6.636, 4.092, 25.322], [8.384, 9.308, 23.369], [10.138, 5.469, 23.851], [4.89, 2.8, 24.953], [4.241, 7.614, 17.648], [1.346, 5.503, 20.854], [10.092, 2.056, 19.918], [5.272, 3.342, 20.629], [8.387, 6.583, 23.561], [4.487, 7.514, 20.59], [1.099, 3.623, 19.952], [1.391, 4.054, 23.372], [0.977, 8.557, 17.2], [6.606, 8.881, 20.274], [4.991, 5.374, 20.79], [1.39, 9.578, 21.184], [2.995, 7.462, 19.16], [3.14, 1.652, 25.379], [3.137, 4.093, 25.33], [9.128, 5.728, 18.175], [8.242, 5.447, 20.414], [10.133, 1.654, 25.379], [3.14, 6.904, 25.379], [6.785, 5.61, 21.738], [6.482, 5.588, 19.274], [10.069, 7.724, 18.49], [9.822, 6.926, 15.411], [6.637, 9.344, 25.327], [8.388, 1.335, 23.553], [4.888, 6.582, 23.56], [3.157, 0.092, 21.797], [10.135, 0.218, 23.852], [6.732, 1.992, 20.291], [6.636, 6.901, 25.378], [10.138, 6.903, 25.377], [4.894, 9.307, 23.366], [4.885, 4.055, 23.37], [3.137, 0.218, 23.851], [2.932, 9.452, 19.584], [10.025, 5.464, 21.566], [1.387, 1.33, 23.568], [4.905, 9.508, 21.133], [4.889, 8.052, 24.951], [1.31, 1.019, 20.22], [3.138, 9.345, 25.32], [8.388, 2.802, 24.948], [4.816, 0.828, 17.922], [3.12, 5.081, 21.743], [8.388, 4.06, 23.366], [6.642, 1.651, 25.376], [8.387, 8.052, 24.952], [10.136, 4.095, 25.323], [6.64, 0.215, 23.851], [8.39, 0.649, 19.811], [0.042, 9.333, 19.56], [9.623, 5.234, 16.328], [8.375, 9.48, 21.084], [8.411, 3.324, 20.267], [1.388, 2.803, 24.956], [3.507, 5.395, 19.308], [3.139, 5.465, 23.856], [10.133, 9.345, 25.324], [10.083, -0.021, 21.775], [1.674, 7.56, 20.934], [7.779, 10.028, 15.147], [8.745, 7.521, 20.184], [3.156, 2.284, 20.802], [2.399, 4.131, 17.805], [1.286, 0.553, 15.288], [6.592, 2.127, 18.262], [4.303, 6.742, 15.702], [6.418, 6.694, 16.139], [6.163, 9.9, 17.733], [3.154, 2.129, 18.459], [8.117, 0.354, 17.438], [8.578, 8.587, 17.438], [6.115, 3.619, 16.337], [1.521, 0.145, 18.042], [5.13, 1.649, 16.102], [3.705, 0.382, 14.945], [3.261, 2.558, 14.25], [6.541, 7.675, 18.283], [0.712, 4.04, 16.132], [10.172, 3.998, 13.203], [7.683, 7.727, 14.696], [0.726, 8.808, 15.011], [9.766, 8.95, 13.289], [1.056, 2.515, 14.266], [4.568, 2.057, 12.044], [3.447, -0.227, 16.95], [10.16, 1.663, 18.035], [7.824, 4.104, 13.264], [3.092, 7.188, 12.228], [8.059, 4.675, 15.344]]}, "notes_on_the_results": {"known_limit": "Where our DFT code holds a lanthanide's 4f shell in the core, it uses pslibrary's PAW files with an added f projector. That projector was set by agreement with VASP, so a repeat in VASP isn't wholly independent. "}, "run_times": ["melt and quench of 2 cells with the learned potential PET-MAD, 64 runs (174 atoms): 2,109 to 6,602 s each on 4 vCPUs (AMD EPYC, Intel Xeon).", "r²SCAN relaxation in our DFT code, 126 runs (174 atoms): 210 to 1,578 s each on 16 vCPUs (AMD EPYC, Intel Xeon).", "HSE06 single point in our DFT code, 4 runs (174 atoms): 785 to 1,140 s each on 16 vCPUs (AMD EPYC, Intel Xeon)."]}